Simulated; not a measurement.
{"formula": "PdSi2", "space_group": "Cmce", "property": "surface energy and work function", "of": {"face": "(1 0 0)", "terminations": ["2 Si, with Pd at 1.34 Å beneath it as cut", "Pd, with 2 Si at 1.44 Å beneath it as cut"]}, "method": {"name": "r²SCAN on a slab", "program": "dft", "known_error": "In our r²SCAN tests, work functions were 0.2 eV too low on average and up to 0.7 (37 faces of 16 crystals), and five elements' mean surface energies within 21% of measurement; compounds' are untested."}, "notes": ["The surface stress is rough: in our test on one face of a metal, it went from 0.8 to 1.9 N/m with the mesh and the thickness.", "The cut breaks 24.0 Pd–Si (2.58 to 2.59 Å) and 6.0 Pd–Pd (2.69 Å) bonds per nm², for the two new faces together.", "The slab's two sides differ, so its energy and stress are their means, and any pair of numbers is in the order of the terminations.", "The slab is bare and stoichiometric. A learned potential (PET-OMat) chose its cut and starting positions, from which r²SCAN relaxed it, with its middle held. A reconstruction may have been missed, and no other thickness was tried."], "structure": {"cell": {"a": 11.125, "b": 5.776, "c": 5.762}, "sites": [["Pd", "8d", 0.1207, 0, 0], ["Si", "8e", 0.25, 0.2428, 0.25], ["Si", "8f", 0, 0.1469, 0.3523]], "relaxed_in": "r²SCAN", "starting_structure": "a guess, made by putting other elements into a known structure and scaling its cell", "slab": {"atoms": 24, "thickness_A": 11.1, "surface_cell": {"a": 5.78, "b": 5.76, "gamma": 90.0}}}, "values": {"mean_surface_energy_J_per_m2": 1.12, "work_function_eV": [4.77, 4.14], "mean_tensile_surface_stress_averaged_over_directions_N_per_m": 0.6, "outer_atoms_move_out_from_slab_middle_A": [{"Si": -0.21}, {"Pd": -0.21}]}, "ground_state": {"method": "r²SCAN", "program": "dft", "energy_above_hull_meV_per_atom": 222, "magnetic_order": "none"}, "notes_on_the_results": {"notes": ["Another cut of this face gives 1.06 J/m², as the mean of its two sides.", "Another cut of this face gives 1.1 J/m²."]}, "run_times": {"this_property": ["The learned potential PET-OMat, first guess at the structure, which DFT may not use (12 atoms): 10 s on 4 vCPUs (AMD EPYC).", "The learned potential PET-OMat, screening and relaxations of candidate slabs, 4 runs (at most 112 atoms): from 72 s (1 face) to 13 min (14 faces) on 16 vCPUs (AMD EPYC), summing to 19 min.", "r²SCAN relaxation in a fixed cell, 6 runs (cell with vacuum): from 25 s (24 atoms, 49 k-points, 5 steps) to 98 s (48 atoms, 28 k-points, 9 steps) on 16 vCPUs (AMD EPYC), summing to 4.3 min.", "r²SCAN single point, 10 runs: from 17 s (12 atoms, 1,200 k-points) to 63 s (36 atoms, 90 k-points, cell with vacuum) on 16 vCPUs (AMD EPYC), summing to 5.5 min.", "Together these used 7.7 vCPU-hours.", "These runs were for 6 cuts of its faces together."]}}